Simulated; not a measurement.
{"formula": "Mg6Ir5Zn", "space_group": "Cmmm", "property": "Bader charges", "method": {"name": "r²SCAN, with Bader's analysis of the density", "program": "our DFT code", "known_error": "In our tests on over 100 crystals, our DFT code's and VASP's mean charges of an element differed by 0.01 e in the median, and by about 0.3 e at most, in perchlorates, where our DFT code's match a calculation with all the electrons."}, "notes": ["Sites are numbered by element in the order of the structure's list, and are given only where an element's atoms differ by 0.05 e or more.", "A Bader charge is not an oxidation state: in a salt it's usually smaller, and in an alloy it also counts how the atoms share the space.", "Our own script averages the atoms' charges, and gives any maximum of the density on a bond between two like atoms of a non-metal or metalloid to those atoms.", "Electrons between the atoms, as in an electride, count as an atom's unless the density has a maximum there.", "The values leave out spin–orbit coupling."], "values": {"mean_charges_e": {"Mg": 1.61, "Ir": -1.86, "Zn": -0.38}, "charges_of_unlike_sites_e": {"Ir1": -1.86, "Ir2": -1.77, "Ir3": -1.94}, "mean_basin_volumes_Å3": {"Mg": 4.9, "Ir": 26.4, "Zn": 17.8}}, "structure": {"cell": {"a": 4.365, "b": 13.116, "c": 6.272}, "sites": [["Mg", "4k", 0, 0, 0.2414], ["Mg", "8n", 0, 0.3289, 0.245], ["Ir", "2b", 0.5, 0, 0], ["Ir", "4i", 0, 0.1636, 0], ["Ir", "4j", 0, 0.1616, 0.5], ["Zn", "2c", 0.5, 0, 0.5]], "relaxed_in": "r²SCAN", "starting_structure": "a calculated one from the Alexandria database"}, "ground_state": {"method": "r²SCAN", "program": "our DFT code", "energy_above_hull_meV_per_atom": 76, "magnetic_order": "none"}, "run_times": {"this_property": ["Our DFT code, r²SCAN single point with Bader charges (12 atoms, 480 k-points): 60 s on 4 vCPUs (Intel Xeon)."]}}